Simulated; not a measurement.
{"formula": "TlHgAlF6", "space_group": "Imma", "property": "orbital make-up of the electronic states", "method": {"name": "r²SCAN, with Löwdin's projections of the states", "program": "our DFT code", "known_error": "In our tests on 61 crystals, our DFT code and VASP agreed within 0.05 eV on a centre and 1 point on a share nine times in ten, but another choice of orbitals often changes a share by 10 to 60% of itself, and typically moves a centre by 0.1 eV, or by 0.3 for an early metal's d and 0.7 for a metal's p."}, "notes": ["Our DFT code projects the states on free atoms' orbitals, made orthogonal by Löwdin's method, and our own script averages over energy, so counts and shares are approximate.", "A shell's centre is the mean energy of the middle 80% of its filled states, over all its element's atoms, and its marks are the means around their 10% and 90% points. Its count includes its share of the bonds, so a formally empty shell has one too.", "What a shell has below the lowest energy that is counted, as in the 2s bands of N, O and F, is left out, so its count can be short.", "Energies are from the valence-band top, and states are counted down to −12 eV, or −17 for Tl 6s and Hg 5d. A shell may have gaps between its marks, so its centre is a mean and needn't be a level. Weight in a distant band can pull a mark far out, and the centre too.", "The shares of the highest filled and the lowest empty state are means over any states that are degenerate with them. Those within 0.3 eV can differ, since a flatter band nearby can outweigh that state.", "These states are calculated without spin–orbit coupling, which would split Hg 5d and Tl 6p.", "The remaining notes are on the crystal's structure and ground state.", "Without spin–orbit coupling, the gap in r²SCAN of a halide of Tl or Pb is typically about 10% too narrow."], "caution": "Some of these results are doubtful; see the notes after them.", "values": {"filled_shells": {"Tl 6s": {"electrons_per_atom": 1.9, "centre_eV": -1.29, "lower_mark_eV": -3.8, "upper_mark_eV": -0.1}, "Tl 6p": {"electrons_per_atom": 0.3, "centre_eV": -2.75, "lower_mark_eV": -4.5, "upper_mark_eV": -1.2}, "Hg 5d": {"electrons_per_atom": 9.9, "centre_eV": -3.92, "lower_mark_eV": -5.2, "upper_mark_eV": -1.3}, "Al 3p": {"electrons_per_atom": 0.5, "centre_eV": -4.2, "lower_mark_eV": -6.1, "upper_mark_eV": -2.3}, "F 2p": {"electrons_per_atom": 5.7, "centre_eV": -2.79, "lower_mark_eV": -5.2, "upper_mark_eV": -1.1}}, "shares_within_0.3_eV_of_the_valence_band_top_percent": {"F 2p": 47, "Tl 6s": 39, "Hg 5d": 12, "the rest": 2}, "shares_within_0.3_eV_of_the_conduction_band_bottom_percent": {"F 2p": 21, "Tl 6p": 9, "Tl 6s": 2, "Al 3p": 2, "the rest": 66}, "shares_of_the_highest_filled_state_percent": {"Tl 6s": 48, "F 2p": 45, "Hg 5d": 6, "the rest": 1}, "shares_of_the_lowest_empty_state_percent": {"F 2p": 20, "Tl 6p": 15, "Al 3p": 2, "Tl 6s": 1, "the rest": 61}}, "structure": {"cell": {"a": 7.166, "b": 7.511, "c": 9.994}, "sites": [["Tl", "4e", 0, 0.25, 0.5924], ["Hg", "4a", 0, 0, 0], ["Al", "4c", 0.25, 0.25, 0.25], ["F", "4e", 0, 0.25, 0.2149], ["F", "4e", 0, 0.25, 0.8866], ["F", "16j", 0.2225, 0.0818, 0.376]], "relaxed_in": "r²SCAN", "starting_structure": "a calculated one from the Alexandria database"}, "ground_state": {"method": "r²SCAN", "program": "our DFT code", "energy_above_hull_meV_per_atom": 4, "magnetic_order": "none"}, "notes_on_the_results": {"notes": ["The rest of the states lies in shells that aren't named, such as most elements' outer s, or in no orbital, as between the atoms. At the conduction-band bottom it is so large that the named shells are a poor description. Most metals' empty p shells aren't projected on, so their neighbours' counts and shares take in part of that weight."]}, "run_times": {"this_property": ["Our DFT code, r²SCAN single point with density of states (18 atoms, 5×5×5 k-mesh, 10×10×10 k-mesh for the density of states): 35 s on 16 vCPUs (Intel Xeon)."]}}